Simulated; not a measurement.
{"formula": "Nb3RhN", "space_group": "Cmcm", "property": "electric field gradients and quadrupole couplings", "method": {"name": "r²SCAN", "program": "dft", "known_error": "In our tests on 74 crystals, 83 quadrupole couplings of various elements lay typically 10% from the measured ones, and within 25% four times in five, though small ones can be far off."}, "notes": ["The gradients are for atoms at rest. Vzz is the tensor's principal value of largest size. A coupling is the size of eQVzz/h, for the isotope's tabulated quadrupole moment Q (Stone, IAEA, INDC(NDS)-0833, 2021). A site's number counts its element's sites in the structure's order."], "caution": "Some of these results are doubtful; see the notes after them.", "structure": {"cell": {"a": 3.105, "b": 10.936, "c": 8.601}, "sites": [["Nb", "4c", 0, 0.0407, 0.25], ["Nb", "8f", 0, 0.3702, 0.0476], ["Rh", "4c", 0, 0.7468, 0.25], ["N", "4a", 0, 0, 0]], "relaxed_in": "r²SCAN", "starting_structure": "a calculated one from the Alexandria database"}, "values": {"sites": {"Nb1": {"Vzz_1e21_V_per_m2": 3.64, "asymmetry": 0.43, "Vzz_axis": "along b", "isotope": "93Nb", "quadrupole_coupling_size_MHz": 28.2, "highest_NQR_line_MHz": 4.63}, "Nb2": {"Vzz_1e21_V_per_m2": 3.7, "asymmetry": 0.05, "Vzz_axis": "at 89° to its shortest bond (to N)", "isotope": "93Nb", "quadrupole_coupling_size_MHz": 28.7, "highest_NQR_line_MHz": 4.78}, "Rh": {"Vzz_1e21_V_per_m2": 10.1, "asymmetry": 0.77}, "N": {"Vzz_1e21_V_per_m2": 0.55, "asymmetry": 0.81, "isotope": "14N", "quadrupole_coupling_size_MHz": 0.273, "highest_NQR_line_MHz": 0.26}}}, "ground_state": {"method": "r²SCAN", "program": "dft", "energy_above_hull_meV_per_atom": 74, "magnetic_order": "none"}, "notes_on_the_results": {"notes": ["By Löwdin's projections, Nb1's d orbitals hold 4.16 electrons, and dxy + dx²−y² − (dxz + dyz)/2 − dz² is −0.02, with z along the axis of Vzz; Nb2's d orbitals hold 4.10 electrons, and dxy + dx²−y² − (dxz + dyz)/2 − dz² is −0.12, with z along the axis of Vzz. These counts move charge from anions to cations, so they compare only between sites with like neighbours, and to about 0.03 electron. A positive imbalance makes Vzz more positive, but uneven p orbitals, which aren't counted, often outweigh it.", "At Rh and N, a coarser mesh of k-points may change the gradient by up to a quarter, or by 0.04 × 10²¹ V/m² where it is small.", "Where the asymmetry is near 1, Vzz's sign and axis say little."]}, "run_times": {"this_property": ["r²SCAN single point with electric field gradients, 2 runs (10 atoms): 13 s (1,280 k-points) and 19 s (2,880 k-points) on 16 vCPUs (AMD EPYC).", "r²SCAN single point (10 atoms, 648 k-points): 17 s on 4 vCPUs (AMD EPYC).", "Together these used 9.7 vCPU-minutes."]}}